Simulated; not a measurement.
{"series": "on hydroxylated hexagonal La₂O₃(0001), with 10.0 OH per nm²: first LaL₃ binds at O–H and loses L as HL; and in this step the grafted group loses L as HL to another O–H", "what_changes": "the ligand L", "about": "These values are gathered from the members' own records, and the series may have further members that aren't given here. A pair of members is compared in the methods that have both. The methods disagree on it if two put it in opposite orders, each by more than any stated margin, and it's otherwise too close to tell if one is within that margin. Signs are counted likewise. A percentage is null where the mean size is within the margin. Agreement between methods doesn't show that they're right.", "quantities": [{"quantity": "the barrier from the lowest earlier minimum on the surface to the saddle, in eV", "methods_and_checks": ["Plane-wave PAW DFT on slabs in the DFT code, with no zero-point terms. A learned potential proposed the structures, r²SCAN+rVV10 converged them, and any other method is a single point on those. This sort of step missed our check against measurements. Against 4 measured apparent activation energies, of silanes with silica's OH and of water with Al–CH₃, with zero-point terms added, r²SCAN+rVV10 was off by 0.27 eV on average (31% of their mean size), and too low in 2. On the same structures the error was 0.26 eV (30%) in HSE06-D3(BJ), 0.28 eV (33%) in rev-vdW-DF2, 0.48 eV (56%) in RPBE. Of 5 differences over 0.3 eV between those cases, r²SCAN+rVV10 had the right sign in 3, and was off by 0.45 eV (55%) on average. One reference was measured in supercritical CO₂, and one is our slope through two measured rates. No barrier of a metal precursor, or on a nitride, was checked. As a rough test of energies, one molecule's ligand exchanges in r²SCAN+rVV10 released this share of a whole cycle's measured heat, which includes the film's condensation: 72% for Al₂O₃. RPBE has no dispersion term, so can put a state that dispersion binds, as it does a large adsorbed molecule, far too high. The methods' agreement is therefore also counted without it."], "members": [{"member": "Cp", "r²SCAN+rVV10": 1.08, "HSE06-D3(BJ)": 1.16, "rev-vdW-DF2": 0.93, "RPBE": 0.93, "ωB97M-V": 1.36}, {"member": "iPrCp", "r²SCAN+rVV10": 0.89, "HSE06-D3(BJ)": 1.01, "rev-vdW-DF2": 0.77, "RPBE": 0.82, "ωB97M-V": 1.08}], "agreement": {"margin": 0.03, "all methods but RPBE": {"on_each_member's_sign": {"agree": 2, "disagree": 0}, "on_each_pair's_order": {"agree": 1, "disagree": 0}}, "all methods": {"on_each_member's_sign": {"agree": 2, "disagree": 0}, "on_each_pair's_order": {"agree": 1, "disagree": 0}}, "HSE06-D3(BJ) against r²SCAN+rVV10": {"on_each_member's_sign": {"agree": 2, "disagree": 0}, "on_each_pair's_order": {"agree": 1, "disagree": 0}, "mean_difference": 0.1, "mean_absolute_difference_as_percent_of_the_mean_size": 10.2, "mean_absolute_difference_in_changes_between_members_as_percent_of_their_mean_size": 21.1}, "rev-vdW-DF2 against r²SCAN+rVV10": {"on_each_member's_sign": {"agree": 2, "disagree": 0}, "on_each_pair's_order": {"agree": 1, "disagree": 0}, "mean_difference": -0.135, "mean_absolute_difference_as_percent_of_the_mean_size": 13.7, "mean_absolute_difference_in_changes_between_members_as_percent_of_their_mean_size": 15.8}, "ωB97M-V against r²SCAN+rVV10": {"on_each_member's_sign": {"agree": 2, "disagree": 0}, "on_each_pair's_order": {"agree": 1, "disagree": 0}, "mean_difference": 0.235, "mean_absolute_difference_as_percent_of_the_mean_size": 23.9, "mean_absolute_difference_in_changes_between_members_as_percent_of_their_mean_size": 47.4}, "RPBE against r²SCAN+rVV10": {"on_each_member's_sign": {"agree": 2, "disagree": 0}, "on_each_pair's_order": {"agree": 1, "disagree": 0}, "mean_difference": -0.11, "mean_absolute_difference_as_percent_of_the_mean_size": 11.2, "mean_absolute_difference_in_changes_between_members_as_percent_of_their_mean_size": 42.1}}}, {"quantity": "the largest rise on the whole way from the reactants to the products, any desorption included, in eV", "methods_and_checks": ["Plane-wave PAW DFT on slabs in the DFT code, with no zero-point terms. A learned potential proposed the structures, r²SCAN+rVV10 converged them, and any other method is a single point on those. This sort of step missed our check against measurements. Against 4 measured apparent activation energies, of silanes with silica's OH and of water with Al–CH₃, with zero-point terms added, r²SCAN+rVV10 was off by 0.27 eV on average (31% of their mean size), and too low in 2. On the same structures the error was 0.26 eV (30%) in HSE06-D3(BJ), 0.28 eV (33%) in rev-vdW-DF2, 0.48 eV (56%) in RPBE. Of 5 differences over 0.3 eV between those cases, r²SCAN+rVV10 had the right sign in 3, and was off by 0.45 eV (55%) on average. One reference was measured in supercritical CO₂, and one is our slope through two measured rates. No barrier of a metal precursor, or on a nitride, was checked. As a rough test of energies, one molecule's ligand exchanges in r²SCAN+rVV10 released this share of a whole cycle's measured heat, which includes the film's condensation: 72% for Al₂O₃. RPBE has no dispersion term, so can put a state that dispersion binds, as it does a large adsorbed molecule, far too high. The methods' agreement is therefore also counted without it."], "members": [{"member": "Cp", "r²SCAN+rVV10": 1.81, "HSE06-D3(BJ)": 1.89, "rev-vdW-DF2": 1.49, "RPBE": 0.93, "ωB97M-V": 2.0}, {"member": "iPrCp", "r²SCAN+rVV10": 1.87, "HSE06-D3(BJ)": 2.08, "rev-vdW-DF2": 1.56, "RPBE": 0.82, "ωB97M-V": 2.0}], "agreement": {"margin": 0.03, "all methods but RPBE": {"on_each_member's_sign": {"agree": 2, "disagree": 0}, "on_each_pair's_order": {"agree": 0, "disagree": 0, "too_close_to_tell": 1}}, "all methods": {"on_each_member's_sign": {"agree": 2, "disagree": 0}, "on_each_pair's_order": {"agree": 0, "disagree": 1}}, "HSE06-D3(BJ) against r²SCAN+rVV10": {"on_each_member's_sign": {"agree": 2, "disagree": 0}, "on_each_pair's_order": {"agree": 1, "disagree": 0}, "mean_difference": 0.145, "mean_absolute_difference_as_percent_of_the_mean_size": 7.9, "mean_absolute_difference_in_changes_between_members_as_percent_of_their_mean_size": 216.7}, "rev-vdW-DF2 against r²SCAN+rVV10": {"on_each_member's_sign": {"agree": 2, "disagree": 0}, "on_each_pair's_order": {"agree": 1, "disagree": 0}, "mean_difference": -0.315, "mean_absolute_difference_as_percent_of_the_mean_size": 17.1, "mean_absolute_difference_in_changes_between_members_as_percent_of_their_mean_size": 16.7}, "ωB97M-V against r²SCAN+rVV10": {"on_each_member's_sign": {"agree": 2, "disagree": 0}, "on_each_pair's_order": {"agree": 0, "disagree": 0, "too_close_to_tell": 1}, "mean_difference": 0.16, "mean_absolute_difference_as_percent_of_the_mean_size": 8.7, "mean_absolute_difference_in_changes_between_members_as_percent_of_their_mean_size": 100.0}, "RPBE against r²SCAN+rVV10": {"on_each_member's_sign": {"agree": 2, "disagree": 0}, "on_each_pair's_order": {"agree": 0, "disagree": 1}, "mean_difference": -0.965, "mean_absolute_difference_as_percent_of_the_mean_size": 52.4, "mean_absolute_difference_in_changes_between_members_as_percent_of_their_mean_size": 283.3}}}, {"quantity": "the reaction energy, in eV", "methods_and_checks": ["Plane-wave PAW DFT on slabs in the DFT code, with no zero-point terms. A learned potential proposed the structures, r²SCAN+rVV10 converged them, and any other method is a single point on those. This sort of step missed our check against measurements. Against 4 measured apparent activation energies, of silanes with silica's OH and of water with Al–CH₃, with zero-point terms added, r²SCAN+rVV10 was off by 0.27 eV on average (31% of their mean size), and too low in 2. On the same structures the error was 0.26 eV (30%) in HSE06-D3(BJ), 0.28 eV (33%) in rev-vdW-DF2, 0.48 eV (56%) in RPBE. Of 5 differences over 0.3 eV between those cases, r²SCAN+rVV10 had the right sign in 3, and was off by 0.45 eV (55%) on average. One reference was measured in supercritical CO₂, and one is our slope through two measured rates. No barrier of a metal precursor, or on a nitride, was checked. As a rough test of energies, one molecule's ligand exchanges in r²SCAN+rVV10 released this share of a whole cycle's measured heat, which includes the film's condensation: 72% for Al₂O₃. RPBE has no dispersion term, so can put a state that dispersion binds, as it does a large adsorbed molecule, far too high. The methods' agreement is therefore also counted without it."], "members": [{"member": "Cp", "r²SCAN+rVV10": 1.75, "HSE06-D3(BJ)": 1.74, "rev-vdW-DF2": 1.39, "RPBE": 0.28, "ωB97M-V": 1.97}, {"member": "iPrCp", "r²SCAN+rVV10": 1.81, "HSE06-D3(BJ)": 2.02, "rev-vdW-DF2": 1.5, "RPBE": 0.04, "ωB97M-V": 1.93}], "agreement": {"margin": 0.03, "all methods but RPBE": {"on_each_member's_sign": {"agree": 2, "disagree": 0}, "on_each_pair's_order": {"agree": 0, "disagree": 1}}, "all methods": {"on_each_member's_sign": {"agree": 2, "disagree": 0}, "on_each_pair's_order": {"agree": 0, "disagree": 1}}, "HSE06-D3(BJ) against r²SCAN+rVV10": {"on_each_member's_sign": {"agree": 2, "disagree": 0}, "on_each_pair's_order": {"agree": 1, "disagree": 0}, "mean_difference": 0.1, "mean_absolute_difference_as_percent_of_the_mean_size": 6.2, "mean_absolute_difference_in_changes_between_members_as_percent_of_their_mean_size": 366.7}, "rev-vdW-DF2 against r²SCAN+rVV10": {"on_each_member's_sign": {"agree": 2, "disagree": 0}, "on_each_pair's_order": {"agree": 1, "disagree": 0}, "mean_difference": -0.335, "mean_absolute_difference_as_percent_of_the_mean_size": 18.8, "mean_absolute_difference_in_changes_between_members_as_percent_of_their_mean_size": 83.3}, "ωB97M-V against r²SCAN+rVV10": {"on_each_member's_sign": {"agree": 2, "disagree": 0}, "on_each_pair's_order": {"agree": 0, "disagree": 1}, "mean_difference": 0.17, "mean_absolute_difference_as_percent_of_the_mean_size": 9.6, "mean_absolute_difference_in_changes_between_members_as_percent_of_their_mean_size": 166.7}, "RPBE against r²SCAN+rVV10": {"on_each_member's_sign": {"agree": 2, "disagree": 0}, "on_each_pair's_order": {"agree": 0, "disagree": 1}, "mean_difference": -1.62, "mean_absolute_difference_as_percent_of_the_mean_size": 91.0, "mean_absolute_difference_in_changes_between_members_as_percent_of_their_mean_size": 500.0}}}]}